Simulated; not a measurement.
{"formula": "CaZn2P2", "space_group": "P-3m1", "property": "the gap in a hybrid whose exact exchange follows the crystal's screening at every distance", "method": {"name": "a range-separated dielectric-dependent hybrid, starting from the crystal as relaxed in r²SCAN", "program": "dft", "run_in": "DD-RSH-CAM with spin–orbit coupling", "in_general": "DD-RSH-CAM (Chen et al., 2018, Phys. Rev. Materials 2, 073803) has full exact exchange at short range, and at long range a share 1/ε∞, by r²SCAN. Elements beyond Ni bring spin–orbit coupling, except beside some lanthanides. Zero-point motion is omitted. On 37 semiconductors without O or Cu, at measured cells, its mean error was 0.16 eV, and plain HSE06's 0.22. Many oxides' gaps are 0.5 to 1 eV too wide. The DFT code gives the permittivity, the screening and the levels. Our own scripts fit the range, and find the band edges, taking levels between the k-mesh's points from a like hybrid of shorter range."}, "notes": ["The DFT code calculated the crystal as relaxed in r²SCAN, with no atom moved, and made its orbitals self-consistent in the dielectric-dependent hybrid DD-RSH-CAM. Here its share of exact exchange falls from 100% at short range to 10.4% at long range, and the rest is PBE's. The share is half way down when two electrons are 0.37 Å apart."], "structure": {"cell": {"a": 4.013, "c": 6.812}, "sites": [["Ca", "1a", 0, 0, 0], ["Zn", "2d", "1/3", "2/3", 0.3668], ["P", "2d", "1/3", "2/3", 0.7367]], "relaxed_in": "r²SCAN", "starting_structure": "a measured one from the Crystallography Open Database"}, "values": {"band_gap_by_DD-RSH-CAM_in_eV": 1.6, "excess_of_the_least_direct_gap_over_the_band_gap_by_DD-RSH-CAM_in_eV": 0.53, "electronic_permittivity_by_r²SCAN": 9.64, "inverse_range_of_the_screening_in_Å⁻¹": 1.28}, "notes_on_the_results": {"notes": ["The share at long range is the inverse of the electronic permittivity, which by perturbation theory in r²SCAN is 9.64, the mean of the principal values 9.37, 9.78 and 9.78.", "The inverse range, μ = 1.28 Å⁻¹, is fitted to the screening, as calculated at 378 wavevectors in the random-phase approximation on r²SCAN's bands.", "Band gap in DD-RSH-CAM, with spin–orbit coupling: 1.60 eV, indirect, from Γ to M. The least direct gap is 2.13 eV, at Γ. Without the coupling the band gap is 1.62 eV."]}, "run_times": {"this_calculation": ["r²SCAN DFPT permittivity and Born charges with their ground state (5 atoms, 288 k-points, further k-points of its own for the field's response): 38 s on 4 vCPUs (AMD EPYC).", "RPA@r²SCAN dielectric matrix at one q-point with its ground state (5 atoms, 9 k-points, 853 empty bands, 150 eV screening cutoff): 6 s on 4 vCPUs (AMD EPYC).", "DD-RSH-CAM single point (5 atoms, 196 k-points): 29 s on 16 vCPUs (AMD EPYC).", "DD-RSH-CAM's screened stand-in single point with band energies (5 atoms, 196 k-points, bands at 3 k-points): 20 s on 16 vCPUs (AMD EPYC).", "r²SCAN+SOC single point with band energies (5 atoms, 75 k-points, with a search for the band edges over many further k-points): 4 s on 16 vCPUs (AMD EPYC).", "DD-RSH-CAM+SOC single point (5 atoms, 196 k-points): 71 s on 16 vCPUs (AMD EPYC).", "DD-RSH-CAM's screened stand-in+SOC single point with band energies (5 atoms, 196 k-points, bands at 1 k-point): 80 s on 16 vCPUs (AMD EPYC).", "Together these used 57 vCPU-minutes."]}}